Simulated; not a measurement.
{"material": "amorphous Ge₂₆Ga₈Te₆₆", "nominal_atomic_percent": {"Ga": 8.0, "Ge": 26.0, "Te": 66.0}, "how_its_cells_were_made": "A learned potential (a NEP) cooled 6 melts of about 100 atoms (starting temperature 1200 K) at 0.7 K/ps, under 0.3 GPa, and another, PET-MAD, annealed them. VASP, in r²SCAN+rVV10 without spin, then relaxed each glass's atoms and volume at 0 K. The melts were cooled under a load, which was chosen to bring six trial glasses near their measured densities. So fast a quench leaves more disorder than a real glass has, and the composition may really crystallise or unmix.", "cell": "Number 4 of 6. One cell's values scatter about the glass's.", "atoms_in_the_cell": {"Ga": 8, "Ge": 26, "Te": 66}, "structure": {"method": "A learned potential's quench, last relaxed in r²SCAN+rVV10 by our DFT code.", "cubic_cell_side_angstrom": 14.967, "positions_angstrom": {"Ga": [[0.26, 13.92, 10.28], [8.83, 8.4, 1.76], [4.15, 7.62, 11.77], [13.25, 3.22, 7.67], [1.36, 9.97, 10.6], [0.28, 7.65, 4.44], [11.5, 1.99, 2.48], [0.19, 2.21, 0.17]], "Ge": [[9.64, 1.32, 13.83], [6.2, 12.58, 5.23], [2.21, 14.01, 3.44], [9.38, 14.34, 7.26], [4.29, 3.93, 12.97], [1.37, 4.3, 6.93], [14.25, 2.8, 10.99], [5.46, 12.8, 7.51], [14.58, 11.04, 2.53], [14.82, 11.32, 5.0], [6.24, 1.26, 6.22], [5.93, 10.44, 1.38], [8.15, 4.02, 2.92], [12.96, 4.76, 4.17], [3.98, 1.8, 1.16], [11.48, 8.93, 11.33], [5.61, 4.44, 6.42], [7.79, 9.38, 13.13], [6.36, 7.8, 4.64], [6.56, 10.14, 5.49], [0.21, 3.37, 3.77], [9.34, 9.21, 8.54], [1.13, 6.04, 13.7], [4.08, 11.46, 12.76], [7.38, 2.22, 14.33], [13.18, 6.95, 0.73]], "Te": [[13.45, 1.36, 13.25], [7.77, 1.31, 8.5], [1.49, 10.63, 13.19], [1.14, 13.45, 5.7], [12.03, 11.27, 2.01], [1.32, 9.46, 6.03], [4.74, 13.19, 3.2], [8.18, 10.8, 2.7], [6.59, 8.11, 0.2], [2.24, 12.29, 9.43], [2.04, 5.7, 4.81], [2.89, 1.6, 3.58], [0.43, 8.58, 1.92], [1.03, 12.94, 1.35], [9.98, 14.75, 11.78], [9.14, 10.02, 6.1], [3.94, 13.55, 11.23], [6.45, 0.92, 1.44], [10.78, 8.46, 0.06], [12.45, 11.32, 6.02], [13.16, 13.98, 8.67], [5.78, 5.62, 11.71], [4.12, 0.01, 7.44], [5.74, 9.84, 11.39], [9.33, 11.32, 13.98], [3.94, 10.05, 3.01], [2.3, 0.77, 14.43], [14.76, 12.93, 12.7], [13.88, 7.2, 13.06], [12.7, 7.29, 4.83], [4.49, 7.28, 2.9], [8.1, 4.6, 0.18], [11.27, 3.45, 13.52], [11.26, 4.57, 2.13], [0.5, 4.76, 0.96], [12.0, 13.22, 3.98], [7.8, 13.45, 12.96], [10.11, 0.2, 1.17], [3.03, 7.86, 14.14], [8.66, 6.67, 3.8], [14.03, 1.23, 2.38], [13.64, 8.8, 7.81], [12.22, 1.54, 9.45], [1.35, 1.32, 10.11], [14.65, 5.17, 8.72], [7.87, 4.06, 7.63], [2.46, 7.81, 9.82], [7.59, 7.49, 9.55], [4.88, 10.27, 7.64], [11.34, 7.49, 8.93], [5.72, 1.83, 12.33], [11.02, 1.43, 5.08], [11.25, 4.0, 6.08], [9.12, 7.4, 11.96], [8.0, 14.4, 4.88], [5.24, 12.51, 14.81], [1.85, 4.19, 12.01], [0.12, 2.05, 6.17], [13.86, 10.54, 10.0], [5.48, 6.98, 6.94], [5.44, 4.09, 3.84], [4.25, 4.34, 0.59], [3.68, 3.53, 7.98], [10.71, 4.24, 11.02], [7.58, 13.16, 8.95], [10.1, 10.98, 10.22]]}}, "density": {"method": "The volume that VASP's r²SCAN+rVV10 gave after the learned potential's quench.", "known_error": "It was about 4% under the measured density in 32 chalcogenide glasses and films.", "g_per_cm3": 5.38}, "thermal_conductivity": {"method": "Calculated by the harmonic theory of Allen and Feldman, in r²SCAN+rVV10 without spin, by our plane-wave PAW DFT code. That relaxed the cell's atoms again at its volume, to 0.003 eV/Å, and found its force constants by perturbation theory, at 420 eV and Γ. They were interpolated to 4×4×4 wavevectors, with the long-ranged forces of the Born charges. A mode's diffusivity sums its couplings to the others by the heat flux, and we gave that sum's delta function a Gaussian's standard deviation of 0.29 meV, which is four spacings of the lower half of the modes. The modes have Bose–Einstein statistics, and the structure is frozen at every temperature. Anharmonicity, the long free paths of sound waves, any electrons' heat and a film's interfaces are left out.", "known_error": "It usually reads low, and it failed its check on changes. For about 35 chalcogenide glasses and films at room temperature, it gave a median of about 0.75 of the measured value, and 0.6 to 1.15 for eight in ten. Most bulk selenides read about 0.7, as did Ge₂Sb₂Te₅, the best-measured film, while one laboratory's films and two Te-rich glasses mostly read high. It followed the changes among bulk Ge–Ga–Se glasses, but among like tellurides it did worse than assuming none. Other temperatures are unchecked, and many such glasses soften or crystallise below 600 K.", "at_300_k_w_per_m_k": 0.132, "along_x_y_and_z_at_300_k_w_per_m_k": [0.138, 0.153, 0.104], "by_temperature_w_per_m_k": {"100 K": 0.123, "150 K": 0.128, "200 K": 0.13, "250 K": 0.131, "300 K": 0.132, "400 K": 0.132, "500 K": 0.133, "600 K": 0.133}}, "dielectric_response": {"method": "Perturbation theory in r²SCAN+rVV10 by our DFT code, on one shifted k-point, with the ions' part from the harmonic modes at Γ. One soft mode can dominate that part in a cell.", "known_error": "These weren't checked against measurements, and defect levels in a quenched cell's gap can inflate them. In 99 chalcogenide cells the electronic constant was a median 6% above that of a method in VASP, and the static one 9%. In this cell, the program warned that the k-points may be too few for this response.", "electronic_dielectric_constant": 16.0, "static_dielectric_constant": 25.3, "mean_born_charges_e": {"Ga": 2.27, "Ge": 2.08, "Te": -1.09}}, "run_times": ["r²SCAN+rVV10 relaxation, perturbation theory with a field and Allen–Feldman sums in our DFT code (100 atoms): 4,204 s on 16 vCPUs (AMD EPYC)."]}